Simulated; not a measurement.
{"title": "Selective deposition: binding and first reactions of MoF₆ [molybdenum hexafluoride] on aminated monoclinic HfO₂(001), with 3.8 bridging NH₂ and 3.8 bridging OH per nm²", "notation": "A star marks what is bound to the surface.", "series": [{"series": "Selective deposition: MoF₆ [molybdenum hexafluoride] on each surface", "what_changes": "the surface"}, {"series": "Selective deposition: each precursor on aminated monoclinic HfO₂(001), with 3.8 bridging NH₂ and 3.8 bridging OH per nm²", "what_changes": "the precursor"}], "method": {"slab": "The slab was cut from the bulk crystal, with 4 trilayers, of which the lowest is held. NH₃ was split on it, at places that were sought with the learned potential PET-MAD and ranked in r²SCAN+rVV10. Its back has the same ending, which is held too. For this record DFT relaxed all but the 40 held atoms of the slab's 128 (Hf₃₂N₈H₂₄O₆₄), in a periodic cell of 10.18 by 10.37 Å at 90° (1.06 nm²) that is 30 Å high.", "dft": "Plane-wave PAW DFT, with a cutoff of 570 eV (around which the plane waves fade out), the Γ point alone, Gaussian smearing of 0.01 eV and a dipole correction. Each gas is one molecule in a box, at the same cutoff. Structures were converged on r²SCAN+rVV10's own forces, to 0.03 eV/Å unless a doubt says otherwise, by our optimiser, in which a learned potential only chooses the next point. Each energy is then a single point with a search for lower electronic states, magnetic ones included. The values in HSE06-D3(BJ), optB88-vdW, rev-vdW-DF2 and ωB97M-V are such single points on r²SCAN+rVV10's structures, and not those methods' own minima or saddles. ωB97M-V was run only where r²SCAN+rVV10 gives the slab a gap of over 1.2 eV in all the states concerned.", "search_for_poses": "Poses of the whole molecule were proposed by the learned potential PET-MAD-S 1.6.0 and another learned potential, from 240 starts and by brief heating. DFT relaxed 6 of the lowest. The bound state is the lowest that stayed whole, of those and of the reactions' own starts, and a lower one may exist.", "search_for_reactions": "The sorts of reaction were chosen by rule, from the molecule's groups and the face's sites. Each was searched with the potential PET-MAD (PET-MAD-S 1.6, learned from r²SCAN without spin), with D3(BJ) added, from many docked starts at a few sites of each kind and from the lowest poses, by climbing from half-made bonds and by driving them. A second search with a learned potential proposed further paths. DFT followed the likeliest paths of the likeliest sorts, going by their tops and by how firmly their products are held. A product is its own path's, and a lower one may lie at another site. A saddle has a negative curvature in DFT, and was followed down on both sides. No barrier was searched for between the gas, the bound state and a path's own start, unless its outcome or doubts say so. A lower path, or another reaction altogether, may exist.", "warnings": "The optimiser's points go through the program's interface for dynamics, which can warn of a trajectory's energy whenever the search jumps to an unrelated structure. A real change of electronic state at a given structure shows against its single point, and is then listed as a doubt.", "states": "All of these are r²SCAN+rVV10's, unless a key names another method. An atom's number is its place in the cell, and a bonded neighbour is any atom within about 1.3 times the sum of the covalent radii, which at a saddle can be a mere contact. Energies count from the surface before the step, with any arriving gas far away. An imaginary wavenumber is from DFT's curvature along a direction that the optimiser's model gave, so its size is a lower limit. A slab's gap and edges are those of the whole thin slab at its k-points, surface states and underside included, so they aren't the material's own. Where a molecule has no bound empty level, its LUMO is a state of its box. The dipole is the whole cell's, and is positive where its positive end is on top. Lists of vibrations hold the other atoms still, and so can give a smaller imaginary one. Positions are those of the molecule and the atoms that hold it, with the vacuum along +z."}, "known_errors": ["This method's transition states missed our check against measurements: r²SCAN+rVV10 put 18 of 19, mostly of small molecules on silicon and metals, lower against the gas than experiments do, and was off by 0.38 eV on average (76% of their mean size, or 3.7 decades in a rate at 250 °C), and rev-vdW-DF2 by 0.30 eV (59%). A second check judged r²SCAN+rVV10's mean errors by pass marks that we fixed beforehand. Its measurements are mostly of small molecules, and its desorptions mostly of weakly bound ones, near 200 K. The 55 free-energy barriers to desorption from metals were 22% off, mostly too high, which passes, but is no better than guessing one value for all (rev-vdW-DF2 was 30% off, mostly too low, and misses). Without Au and Ag r²SCAN+rVV10's error is 32%, which would miss. The 31 on bare oxides and graphite were 18% off, which passes (rev-vdW-DF2 was 29% off, and misses). The 20 prefactors of desorption were 1.5 decades off, mostly too high, which only just passes, but is no better than guessing one value for all. The 16 free-energy barriers to a first reaction on metals were 26% off, mostly too low, which misses (rev-vdW-DF2 was 26% off, mostly too low, and misses). The 14 free-energy barriers to a layer's decomposition on metals were 51% off, mostly too high, which misses, and is no better than guessing one value for all (rev-vdW-DF2 was 50% off, and misses). The worst was four times too high, in a perfect layer that left its fragments no free site, and 3 more layers gave no value. The 10 chances that a precursor reacts at a collision were 4.2 decades off, too high in 8, which misses, and is no better than guessing one value for all (rev-vdW-DF2 was 4.0 decades off, too high in 8, and misses). About half of those references are our estimates from the dose that saturates a face, whereas the calculation is for its best site. The 12 chances that H₂ or CH₄ reacts at a collision with a metal were 1.6 decades off, too high in 12, which passes (rev-vdW-DF2 was 1.0 decades off, too high in 10, and passes). The 43 full layers' densities were 27% off, which misses. On metals the outcome was right for 42 of 43 molecules that react on heating, and 18 of 27 that leave whole, which misses. Another 5 of its slowest cases hadn't ended. No rate was checked for a precursor of Mo, Ru or Hf, on a native oxide, or for any precursor on a layer.", "In r²SCAN+rVV10, 39 bound states moved by 0.02 eV on average (1% of the binding), and by 0.2 eV at most. The tops of 34 fastest reactions moved by 0.11 eV (11% of the barrier): four were lower by 0.1 to 0.5 eV, and three were higher, the worst by 0.8 and 1.2 eV. Once a slower reaction's top fell by 0.5 eV, which made it the fastest. Both searches share their potentials and their rules for sites, so they can miss the same path.", "Outside the rates, energies are electronic ones, extrapolated to no smearing, with no zero-point, thermal or entropy terms and no spin–orbit coupling. They hold for this slab and coverage, and the slab's size wasn't varied for this case.", "The face is one ideal slab, without steps, defects or impurities other than any that its description names, and it carries one such molecule in each cell.", "These are calculated steps on ideal slabs, and no forecast of whether or where a film grows, even where the methods agree. A rule that we built on such steps called 22 of 50 published cases of selective deposition rightly (44%), where always saying “no selectivity” gets 25.", "The nitrided HfO₂ slab isn't in its lowest form. The values here count from the slab as it was prepared, unless they say otherwise. We didn't test whether a state has taken a lower form."], "doubts": ["Some of these results are doubtful; see the notes after them."], "binding": {"value": {"quantity": "adsorption energy, which is negative where it binds. With its sign turned it's the barrier to desorption, if none lies in the way of adsorption", "eV": {"r²SCAN+rVV10": -1.52, "HSE06-D3(BJ)": -1.35, "optB88-vdW": -1.16, "rev-vdW-DF2": -0.95, "ωB97M-V": -1.51}, "agreement": "The slab's 5 methods with dispersion agree on the sign, and span 0.57 eV, or 38% of r²SCAN+rVV10's value."}, "relaxed_poses_above_the_lowest_in_r²SCAN+rVV10_eV": "0.00 (it reacted), 0.25, 0.39, 0.42 (it reacted), 0.64, 0.72. These are the relaxations' own energies, before any search for a lower magnetic state.", "held_by": "1 bond between its Mo and the face's O, 2 bonds between its F and the face's Hf and 5 hydrogen bonds between its F and the face's H", "shortest_distances_Å": {"its Mo to the face's O": 1.85, "its F to the face's Hf": 2.15, "its F to the face's H": 1.75}, "its_most_stretched_bond": "Mo–F, by 16%", "states": {"the surface alone": {"bonded_neighbours_Å": {"Hf101": "O114 1.98, O89 2.05, O95 2.06, O107 2.14, O88 2.20, N117 2.20", "O116": "Hf102 1.98, Hf99 2.02"}, "bader_charges_e": {"Hf101": 2.66, "O116": -1.29}, "gap_eV": {"r²SCAN+rVV10": 4.27, "HSE06-D3(BJ)": 5.37}, "band_edges_from_the_vacuum_eV": {"r²SCAN+rVV10": {"highest_filled": -6.02, "lowest_empty": -1.75}, "HSE06-D3(BJ)": {"highest_filled": -6.7, "lowest_empty": -1.33}}, "dipole_e_Å": -0.01}, "the free molecule": {"bonded_neighbours_Å": {"Mo129": "F134 1.83, F135 1.83, F131 1.83, F133 1.83, F132 1.83, F130 1.83", "F131": "Mo129 1.83"}, "bader_charges_e": {"Mo129": 3.25, "F131": -0.54}, "homo_lumo_gap_eV": {"r²SCAN+rVV10": 4.87, "HSE06-D3(BJ)": 6.23}}, "the bound molecule": {"bonded_neighbours_Å": {"Hf101": "O95 2.07, O89 2.09, O114 2.12, O107 2.14, O88 2.26, F131 2.15, N117 2.20", "O116": "Mo129 1.85, Hf102 2.30, Hf99 2.31", "Mo129": "O116 1.85, F133 1.85, F130 1.86, F134 1.87, F135 1.92, F132 1.94, F131 2.11", "F131": "Mo129 2.11, Hf101 2.15"}, "bader_charges_e": {"Hf101": 2.74, "O116": -1.12, "Mo129": 3.13, "F131": -0.72, "sum over the atoms from the gas": -0.57}, "gap_eV": {"r²SCAN+rVV10": 1.56, "HSE06-D3(BJ)": 2.46}, "dipole_e_Å": -0.72}}, "vibrations": {"method": "r²SCAN+rVV10, harmonic, with imaginary wavenumbers written as negative", "moving_atoms": "H5F6MoO3", "zero_point_energy_less_the_reactants_eV": 0.06, "wavenumbers_per_cm": [3490, 3435, 3425, 3379, 2937, 1194, 1174, 1152, 1135, 1052, 909, 809, 772, 738, 735, 698, 663, 656, 647, 620, 528, 513, 512, 474, 455, 442, 421, 399, 371, 358, 337, 321, 311, 297, 279, 263, 258, 214, 153, 125, 118, 106, 94, 75, 71]}, "positions_Å": "O88 -2.38 1.29 14.68; O89 -1.86 -1.22 14.94; O95 -0.11 1.79 15.70; Hf99 1.61 2.83 15.97; Hf101 -1.29 0.22 16.35; Hf102 3.85 0.10 16.25; O107 0.48 -0.95 16.63; O114 -2.98 1.19 17.18; O116 2.23 1.18 17.46; N117 -2.20 -1.34 17.60; Mo129 1.45 1.26 19.13; F130 2.38 2.65 19.96; F131 -0.41 0.88 18.19; F132 0.72 2.88 18.34; F133 0.25 1.49 20.52; F134 2.98 0.45 19.81; F135 1.01 -0.60 19.28"}, "reactions": [{"sort": "scission of its Mo–F bond", "equation": "MoF₆ → MoF₅* + F*", "reacting_bonds": {"where_the_path's_search_began": "with the molecule's Mo brought to an O atom bonded to two Hf, and its F to a Hf atom bonded to one N and five O, across the bond between those", "bonds_to_form": ["Mo129–O116", "F134–Hf102"], "bonds_to_break": ["Mo129–F134"], "bonds_free_to_break_or_stay": ["O116–Hf102"]}, "outcome": "One saddle was found on the path. At the path's start a proton had already moved. Driven back in DFT, that crossed a saddle at about -1.39 eV in r²SCAN+rVV10, which isn't clearly above the rest of the path. DFT relaxed another start to a lower form of the product than the path's end, and that gives the reaction energy. No way to it was joined.", "doubts": ["Some of these results are doubtful; see the notes after them."], "values": [{"quantity": "barrier, from the bound molecule to the highest saddle", "eV": {"r²SCAN+rVV10": 0.27, "HSE06-D3(BJ)": 0.26, "optB88-vdW": 0.27, "rev-vdW-DF2": 0.28}, "agreement": "The slab's 4 methods with dispersion span 0.02 eV, or 7% of r²SCAN+rVV10's value."}, {"quantity": "energy of the highest saddle, from the reactants apart", "eV": {"r²SCAN+rVV10": -1.25, "HSE06-D3(BJ)": -1.08, "optB88-vdW": -0.89, "rev-vdW-DF2": -0.67}, "agreement": "The slab's 4 methods with dispersion agree on the sign, and span 0.58 eV, or 46% of r²SCAN+rVV10's value."}, {"quantity": "reaction energy with all the products on the surface, from the reactants apart"}], "notes": ["In the potential, 1 of the 40 paths that were found reached the product with no saddle.", "HSE06-D3(BJ)'s values are less sure, since the program warned of the path's end (dispersion reference change)."], "states": [{"state": "the path's start", "is": "a minimum", "energy_eV": -1.52, "lengths_Å": {"Mo129–O116": 1.85, "F134–Hf102": 3.68, "Mo129–F134": 1.87, "O116–Hf102": 2.3}, "bonded_neighbours_Å": {"Hf102": "O106 1.95, O91 2.02, O94 2.11, O86 2.24, O116 2.30, N119 2.15", "O116": "Mo129 1.85, Hf102 2.30, Hf99 2.31", "Mo129": "F133 1.85, F130 1.86, F134 1.87, F135 1.92, F132 1.93, F131 2.12, O116 1.85", "F134": "Mo129 1.87"}, "bader_charges_e": {"Hf102": 2.65, "O116": -1.12, "Mo129": 3.13, "F134": -0.58, "sum over the atoms from the gas": -0.57}, "gap_eV": {"r²SCAN+rVV10": 1.58, "HSE06-D3(BJ)": 2.48}, "dipole_e_Å": -0.74, "other_bonds_since_the_reactants": "Hf99–F132, Hf101–F131 and H112–O114 formed, and O106–H112 parted"}, {"state": "the saddle", "is": "a saddle", "energy_eV": -1.25, "lengths_Å": {"Mo129–O116": 1.82, "F134–Hf102": 2.5, "Mo129–F134": 2.03, "O116–Hf102": 2.36}, "angles_deg": {"F134–Mo129–O116": 73, "Hf102–O116–Mo129": 121, "Mo129–F134–Hf102": 107, "O116–Hf102–F134": 57}, "imaginary_wavenumber_per_cm": 70, "bonded_neighbours_Å": {"Hf102": "O106 1.94, O91 2.06, O94 2.12, O86 2.30, O116 2.36, N119 2.18, F134 2.50", "O116": "Mo129 1.82, Hf99 2.17, Hf102 2.36", "Mo129": "O116 1.82, F130 1.83, F135 1.86, F133 1.86, F132 1.87, F134 2.03, F131 2.21", "F134": "Mo129 2.03, Hf102 2.50"}, "bader_charges_e": {"Hf102": 2.69, "O116": -1.09, "Mo129": 3.12, "F134": -0.69, "sum over the atoms from the gas": -0.59}, "gap_eV": {"r²SCAN+rVV10": 1.29, "HSE06-D3(BJ)": 2.19}, "dipole_e_Å": -0.62, "other_bonds_since_the_reactants": "Hf101–F131 and H112–O114 formed, and O106–H112 parted"}, {"state": "the path's end", "is": "a minimum", "energy_eV": -2.09, "lengths_Å": {"Mo129–O116": 1.74, "F134–Hf102": 1.96, "Mo129–F134": 3.51, "O116–Hf102": 3.17}, "bonded_neighbours_Å": {"Hf102": "O106 1.91, O94 2.10, O91 2.15, O86 2.31, F134 1.96, N119 2.21", "O116": "Mo129 1.74, Hf99 2.26", "Mo129": "O116 1.74, F130 1.82, F132 1.85, F133 1.87, F135 1.88, F131 1.98", "F134": "Hf102 1.96"}, "bader_charges_e": {"Hf102": 2.69, "O116": -0.93, "Mo129": 3.09, "F134": -0.75, "sum over the atoms from the gas": -0.73}, "gap_eV": {"r²SCAN+rVV10": 1.16, "HSE06-D3(BJ)": 2.08}, "dipole_e_Å": -0.65, "other_bonds_since_the_reactants": "Hf101–F131 and H112–O114 formed, and O106–H112 parted"}, {"state": "the products together on the surface", "bonded_neighbours_Å": {"Hf102": "O94 2.05, O106 2.10, O91 2.12, O86 2.20, F135 2.12, F134 2.15, N119 2.24", "O116": "Mo129 1.80, Hf99 2.24, Hf103 2.34", "Mo129": "O116 1.80, F130 1.86, F133 1.86, F132 1.87, F131 1.93, F135 2.19, N118 2.16", "F134": "Hf99 2.15, Hf102 2.15"}, "bader_charges_e": {"Hf102": 2.76, "O116": -1.08, "Mo129": 3.05, "F134": -0.78}, "gap_eV": {"r²SCAN+rVV10": 1.62, "HSE06-D3(BJ)": 2.56}, "dipole_e_Å": -0.57}], "vibrations_at_its_top": {"method": "r²SCAN+rVV10, harmonic, with imaginary wavenumbers written as negative", "moving_atoms": "H3F6MoO3", "zero_point_energy_less_the_reactants_eV": 0.04, "wavenumbers_per_cm": [3663, 3468, 2970, 1188, 1143, 945, 885, 772, 718, 700, 677, 665, 628, 583, 519, 509, 499, 461, 421, 401, 387, 375, 366, 362, 328, 311, 301, 296, 270, 260, 246, 228, 143, 132, 119, 103, 86, 73, -22]}, "positions_Å": {"the saddle": "O86 2.68 1.27 14.74; O91 3.24 -1.23 14.90; O94 4.90 1.86 15.81; Hf99 1.59 2.83 15.87; Hf101 -1.27 0.21 16.39; Hf102 3.83 0.11 16.35; O106 5.56 -0.75 16.56; O116 1.95 1.20 17.26; N119 3.01 -1.58 17.45; Mo129 1.70 1.32 19.06; F130 2.74 2.42 20.09; F131 -0.29 0.77 18.26; F132 0.80 2.91 18.66; F133 0.56 1.37 20.52; F134 3.62 0.73 18.76; F135 1.55 -0.49 19.43", "the products together on the surface": "O86 2.72 1.28 14.69; O91 3.23 -1.20 14.94; O94 4.99 1.83 15.66; Hf97 6.80 2.72 15.97; Hf99 1.53 2.88 15.83; Hf102 3.80 0.30 16.33; Hf103 3.88 5.39 16.25; O106 5.62 -0.72 16.57; O116 3.07 3.48 17.33; N118 4.57 5.25 18.46; N119 2.94 -1.38 17.53; Mo129 3.89 3.25 18.92; F130 4.85 2.63 20.38; F131 5.64 3.08 18.12; F132 3.00 4.42 20.06; F133 2.44 2.24 19.49; F134 2.01 1.20 17.09; F135 4.22 1.21 18.19"}, "notes_on_the_results": {"doubts": ["By the path's start, O106–H112 parted too. The energies include that."]}}, {"sort": "exchange of its F with the face's O–H", "equation": "O–H* + MoF₆ → O–MoF₅* + HF", "reacting_bonds": {"where_the_path's_search_began": "at an O atom bonded to two Hf, with the proton of a neighbour, an OH bonded to two Hf", "bonds_to_form": ["H111–F130", "Mo129–O113"], "bonds_to_break": ["O108–H111"], "bonds_free_to_break_or_stay": ["Mo129–F130"]}, "outcome": "Two saddles were found on the path. Another proposed path has a saddle 0.12 eV lower in r²SCAN+rVV10, but was passed over, as its product was poorer or its other stages higher or not found. The product has a lower form, which DFT relaxed from another start, and the way to it wasn't calculated.", "values": [{"quantity": "barrier, from the bound molecule to the highest saddle", "eV": {"r²SCAN+rVV10": 0.87, "HSE06-D3(BJ)": 0.84, "optB88-vdW": 0.74, "rev-vdW-DF2": 0.72}, "agreement": "The slab's 4 methods with dispersion span 0.15 eV, or 17% of r²SCAN+rVV10's value."}, {"quantity": "energy of the highest saddle, from the reactants apart", "eV": {"r²SCAN+rVV10": -0.65, "HSE06-D3(BJ)": -0.5, "optB88-vdW": -0.42, "rev-vdW-DF2": -0.23}, "agreement": "The slab's 4 methods with dispersion agree on the sign, and span 0.42 eV, or 65% of r²SCAN+rVV10's value."}, {"quantity": "largest rise to a saddle on the path itself, between the two states that give it in r²SCAN+rVV10", "definition": "The energy of saddle 2 less that of intermediate 2. It's the path's largest rise from a minimum to a later saddle.", "eV": {"r²SCAN+rVV10": 0.96, "HSE06-D3(BJ)": 0.98, "optB88-vdW": 0.88, "rev-vdW-DF2": 0.87}, "agreement": "The slab's 4 methods with dispersion span 0.11 eV, or 11% of r²SCAN+rVV10's value."}, {"quantity": "reaction energy with all the products on the surface, from the reactants apart"}, {"quantity": "reaction energy with the by-product in the gas, from the reactants apart", "eV": {"r²SCAN+rVV10": -0.18, "HSE06-D3(BJ)": -0.24, "optB88-vdW": -0.11, "rev-vdW-DF2": 0.05}, "agreement": "The slab's 4 methods with dispersion disagree on the sign, and span 0.29 eV, or 161% of r²SCAN+rVV10's value."}, {"quantity": "the same, with the product in its settled form", "eV": {"r²SCAN+rVV10": -0.69, "HSE06-D3(BJ)": -0.8, "optB88-vdW": -0.49, "rev-vdW-DF2": -0.35}, "agreement": "The slab's 4 methods with dispersion agree on the sign, and span 0.45 eV, or 65% of r²SCAN+rVV10's value."}, {"quantity": "desorption energy of the by-product, which includes the surface's relaxation afterwards, with no barrier searched for"}], "notes": ["Where two minima follow each other on the path, the saddle between them wasn't located. They can differ in conformation or in bonding."], "states": [{"state": "saddle 2", "is": "a saddle", "energy_eV": -0.65, "lengths_Å": {"H111–F130": 0.97, "Mo129–O113": 1.88, "O108–H111": 1.77, "Mo129–F130": 3.51}, "angles_deg": {"O108–H111–F130": 128, "Mo129–F130–H111": 61, "F130–Mo129–O113": 56}, "imaginary_wavenumber_per_cm": 257, "bonded_neighbours_Å": {"O108": "Hf99 1.97, Hf104 2.08", "H111": "F130 0.97", "O113": "Mo129 1.88, Hf103 2.19, Hf100 2.20", "Mo129": "F135 1.85, F132 1.85, F131 1.87, F133 1.88, F134 1.99, O113 1.88, N119 2.26", "F130": "H111 0.97, Hf104 2.25"}, "bader_charges_e": {"O108": -1.31, "H111": 0.75, "O113": -1.13, "Mo129": 3.05, "F130": -0.76}, "gap_eV": {"r²SCAN+rVV10": 1.32, "HSE06-D3(BJ)": 2.26}, "dipole_e_Å": -0.64, "other_bonds_since_the_reactants": "Hf103–F134, Hf104–F130 and N119–Mo129 formed"}, {"state": "the path's end", "is": "a minimum", "energy_eV": -0.96, "lengths_Å": {"H111–F130": 1.0, "Mo129–O113": 1.82, "O108–H111": 2.84, "Mo129–F130": 3.55}, "bonded_neighbours_Å": {"O108": "Hf99 1.96, Hf104 2.01", "H111": "F130 1.00", "O113": "Mo129 1.82, Hf100 2.23, Hf103 2.27", "Mo129": "O113 1.82, F132 1.84, F135 1.85, F131 1.87, F133 1.99, F134 2.01, N119 2.22", "F130": "H111 1.00, Hf104 2.26"}, "bader_charges_e": {"O108": -1.28, "H111": 0.76, "O113": -1.07, "Mo129": 3.03, "F130": -0.78}, "gap_eV": {"r²SCAN+rVV10": 1.18, "HSE06-D3(BJ)": 2.12}, "dipole_e_Å": -0.53, "other_bonds_since_the_reactants": "Hf103–F134, Hf104–F130 and N119–Mo129 formed"}, {"state": "the surface after the step", "is": "a minimum", "lengths_Å": {"Mo129–O113": 1.83}, "bonded_neighbours_Å": {"O108": "Hf99 1.96, Hf104 1.99", "O113": "Mo129 1.83, Hf100 2.17, Hf103 2.23", "Mo129": "O113 1.83, F132 1.85, F135 1.86, F131 1.87, F133 1.88, F134 2.11, N119 2.22"}, "bader_charges_e": {"O108": -1.28, "O113": -1.09, "Mo129": 3.03}, "gap_eV": {"r²SCAN+rVV10": 1.59, "HSE06-D3(BJ)": 2.51}, "band_edges_from_the_vacuum_eV": {"r²SCAN+rVV10": {"highest_filled": -7.04, "lowest_empty": -5.44}, "HSE06-D3(BJ)": {"highest_filled": -7.72, "lowest_empty": -5.21}}, "dipole_e_Å": -0.67, "other_bonds_since_the_reactants": "Hf103–F134 and N119–Mo129 formed"}, {"state": "the settled product", "bonded_neighbours_Å": {"O108": "H123 0.97, Hf104 2.15, Hf99 2.17", "O113": "Mo129 1.96, Hf103 2.04, Hf100 2.07", "Mo129": "F135 1.85, F131 1.85, F132 1.91, F134 2.09, F133 2.14, N119 1.88, O113 1.96"}, "bader_charges_e": {"O108": -1.31, "O113": -1.19, "Mo129": 2.98}, "gap_eV": {"r²SCAN+rVV10": 1.79, "HSE06-D3(BJ)": 2.78}, "dipole_e_Å": -0.77}]}], "other_sorts_that_were_searched": [{"sort": "exchange of its F with the face's N–H", "equation": "N–H* + MoF₆ → N–MoF₅* + HF", "outcome": "The potential ranked it behind those above, so DFT didn't follow it."}], "rates": {"about": "Rates are by transition-state theory, from each named method's energies on r²SCAN+rVV10's structures, with a value for each temperature. The spread is the range of the methods' logarithms. rev-vdW-DF2 and optB88-vdW are close kin, so their agreement shows little. Gases are ideal, with their translation, rigid rotation, symmetry number and spin. Calculated vibrations are r²SCAN+rVV10's harmonic ones, of the whole molecule and of the surface's light atoms that it engages. A small imaginary one counts as real, and any under 50 cm⁻¹ is raised to that. Every site is taken to cover 0.2 nm², to match the calculated one, to ignore its neighbours and to trap each molecule that strikes it while it's empty. Desorption follows from that by detailed balance. “At once” marks a constant over kT/h, about 10¹³ s⁻¹, where this theory fails and no spread is given. A reaction's rate is how fast an unreacted site is converted for good, if that were its only reaction. A product can fall back until its by-product leaves, or until a further step uses it up, which is assumed to take a second. Only the time that a site spends unreacted is counted, so a rate can exceed that step's. The rate includes the wait for a molecule, so it can't exceed the collisions, and methods that all reach that limit may still differ on the barrier. Tunnelling, other conformers and a weakly bound molecule's free gliding are left out, so the spread isn't the whole error. These are single steps on an ideal face, and not rates of growth.", "celsius": [150, 250, 350, 450], "gas_pressure_Pa": 10, "log10_collisions_with_a_site_per_second": [4.2, 4.2, 4.2, 4.1], "the_whole_molecule": {"vibrations": "calculated", "entropy_of_adsorption_J_per_mol_K_at_250_C_and_1_bar": -187, "desorption": {"log10_prefactor_per_second_at_250_C": 17.8, "arrhenius_activation_energy_eV_at_250_C": {"r²SCAN+rVV10": 1.4, "rev-vdW-DF2": 0.83, "optB88-vdW": 1.04, "HSE06-D3(BJ)": 1.22, "ωB97M-V": 1.39}, "log10_rate_constant_per_second": {"r²SCAN+rVV10": [1.1, 4.3, 6.4, 8.0], "rev-vdW-DF2": [7.9, 9.8, 11.1, 12.0], "optB88-vdW": [5.4, 7.8, 9.4, 10.5], "HSE06-D3(BJ)": [3.2, 6.0, 7.9, 9.2], "ωB97M-V": [1.2, 4.4, 6.5, 8.0], "spread": [6.8, 5.5, 4.7, 4.0]}}, "log10_share_of_sites_taken_if_it_did_not_react": {"r²SCAN+rVV10": [0.0, -0.3, -2.3, -3.8], "rev-vdW-DF2": [-3.7, -5.6, -6.9, -7.8], "optB88-vdW": [-1.2, -3.6, -5.2, -6.4], "HSE06-D3(BJ)": [0.0, -1.8, -3.7, -5.1], "ωB97M-V": [0.0, -0.4, -2.3, -3.9], "spread": [3.7, 5.3, 4.6, 4.0]}}, "reactions": [{"equation": "MoF₆ → MoF₅* + F*", "vibrations": "calculated", "over_its_transition_state_from_the_bound_molecule": {"log10_prefactor_per_second_at_250_C": 12.7, "arrhenius_activation_energy_eV_at_250_C": {"r²SCAN+rVV10": 0.27, "rev-vdW-DF2": 0.28, "optB88-vdW": 0.27, "HSE06-D3(BJ)": 0.26}, "log10_rate_constant_per_second": {"r²SCAN+rVV10": [9.6, 10.2, 10.6, 10.9], "rev-vdW-DF2": [9.4, 10.1, 10.5, 10.8], "optB88-vdW": [9.6, 10.2, 10.6, 10.9], "HSE06-D3(BJ)": [9.7, 10.2, 10.6, 10.9], "spread": [0.3, 0.1, 0.1, 0.1]}}, "log10_reverse_rate_constant_per_second": {"r²SCAN+rVV10": [-3.7, -0.6, 1.6, 3.1], "rev-vdW-DF2": [-3.1, -0.1, 1.9, 3.4], "optB88-vdW": [-3.5, -0.4, 1.7, 3.2], "HSE06-D3(BJ)": [-3.3, -0.3, 1.8, 3.3], "spread": [0.6, 0.5, 0.3, 0.3]}, "log10_chance_that_a_colliding_molecule_reacts_before_it_leaves": {"r²SCAN+rVV10": [0.0, 0.0, 0.0, -0.4], "rev-vdW-DF2": [0.0, -0.3, -2.5, -4.6], "optB88-vdW": [0.0, 0.0, -0.6, -2.8], "HSE06-D3(BJ)": [0.0, 0.0, 0.0, -1.6], "spread": [0.0, 0.3, 2.5, 4.2]}, "log10_rate_per_site_per_second_if_it_were_the_only_reaction": {"r²SCAN+rVV10": [4.2, 4.2, 4.2, 3.8], "rev-vdW-DF2": [4.2, 3.9, 1.6, -0.4], "optB88-vdW": [4.2, 4.2, 3.6, 1.3], "HSE06-D3(BJ)": [4.2, 4.2, 4.1, 2.6], "spread": [0.0, 0.3, 2.6, 4.2]}}, {"equation": "O–H* + MoF₆ → O–MoF₅* + HF", "vibrations": "calculated", "over_its_transition_state_from_the_bound_molecule": {"log10_prefactor_per_second_at_250_C": 13.2, "log10_rate_constant_per_second": {"r²SCAN+rVV10": [3.2, 5.1, 6.4, 7.4], "rev-vdW-DF2": [5.0, 6.6, 7.6, 8.4], "optB88-vdW": [4.8, 6.4, 7.5, 8.3], "HSE06-D3(BJ)": [3.5, 5.4, 6.6, 7.5], "spread": [1.8, 1.5, 1.2, 1.0]}}, "log10_rate_per_site_per_second_if_it_were_the_only_reaction": {"r²SCAN+rVV10": [1.7, 3.9, 3.7, 3.3], "rev-vdW-DF2": [1.3, 0.9, 0.7, 0.6], "optB88-vdW": [3.4, 2.7, 2.3, 1.9], "HSE06-D3(BJ)": [3.4, 3.5, 2.9, 2.5], "spread": [2.1, 3.0, 3.0, 2.7]}}]}, "notes_on_the_results": {"doubts": ["One of the face's protons moved to, or well towards, another atom under the bound molecule. The binding includes that, and no barrier to it was searched for."]}, "run_times": ["placing of the adsorbate's starts, by geometry alone: 3 s on 4 vCPUs (AMD EPYC).", "relaxations with a learned potential, and not DFT, 2 runs (135 atoms): 2 to 40 s each on one shared H100.", "anneals by molecular dynamics, and relaxations with a learned potential, and not DFT, 3 runs (133 to 135 atoms): 16 to 59 s each on one shared H100.", "search for poses with the learned potential PET-MAD-S 1.6.0 and D3 (135 atoms): 1,020 s on 16 vCPUs (Intel Xeon).", "r²SCAN+rVV10 relaxation, with the learned potential PET-MAD choosing the steps, 13 runs (128 to 135 atoms): 54 to 243 s each on 16 vCPUs (AMD EPYC, Intel Xeon).", "r²SCAN+rVV10 single point, with a search for lower electronic states, 17 runs (128 to 135 atoms): 96 to 509 s each on 16 vCPUs (AMD EPYC, Intel Xeon).", "r²SCAN+rVV10 relaxation of a molecule in the DFT code, with the learned potential PET-MAD choosing the steps, 2 runs (2 to 7 atoms): 23 to 32 s each on 8 vCPUs (AMD EPYC, Intel Xeon).", "r²SCAN+rVV10 single point of a molecule in the DFT code, with a search for lower electronic states, 2 runs (2 to 7 atoms): 21 to 32 s each on 8 vCPUs (AMD EPYC, Intel Xeon).", "search for the step's paths with the learned potential PET-MAD and D3(BJ), 3 runs (135 atoms): 4,748 to 7,628 s each on 16 vCPUs (Intel Xeon).", "first guesses at the step's saddles with the learned potential PET-MAD and D3(BJ), 3 runs (135 atoms): 459 to 711 s each on 16 vCPUs (AMD EPYC).", "searches for saddles and their ends with a learned potential, and not DFT, 9 runs (135 atoms): 27 to 633 s each on one shared H100.", "turning groups about their bonds, with no energies, 3 runs: 2 to 4 s each on 4 vCPUs (AMD EPYC).", "checks of the proposed structures with the learned potential PET-MAD and D3(BJ), 3 runs (135 atoms): 495 to 683 s each on 8 vCPUs (AMD EPYC, Intel Xeon).", "r²SCAN+rVV10 search for saddles and their ends in the DFT code, with the learned potential PET-MAD choosing the steps, 2 runs (135 atoms): 4,127 to 9,289 s each on 32 vCPUs (AMD EPYC, Intel Xeon).", "rev-vdW-DF2 single point of a molecule in the DFT code, with a search for lower electronic states, 2 runs (2 to 7 atoms): 16 to 20 s each on 8 vCPUs (AMD EPYC, Intel Xeon).", "optB88-vdW single point of a molecule in the DFT code, with a search for lower electronic states, 2 runs (2 to 7 atoms): 19 to 20 s each on 8 vCPUs (AMD EPYC, Intel Xeon).", "HSE06-D3(BJ) single point of a molecule in the DFT code, with a search for lower electronic states (7 atoms): 9 s on one H200.", "rev-vdW-DF2 single point, with a search for lower electronic states, 4 runs (128 to 135 atoms): 56 to 285 s each on 16 vCPUs (AMD EPYC, Intel Xeon).", "optB88-vdW single point, with a search for lower electronic states, 4 runs (128 to 135 atoms): 57 to 106 s each on 16 vCPUs (AMD EPYC, Intel Xeon).", "HSE06-D3(BJ) single point, with a search for lower electronic states, 4 runs (128 to 135 atoms): 479 to 1,537 s each on 16 vCPUs (AMD EPYC, Intel Xeon).", "rev-vdW-DF2 single points on 3 structures in the DFT code, with a search for lower electronic states (135 atoms): 434 s on 16 vCPUs (AMD EPYC).", "optB88-vdW single points on 3 structures in the DFT code, with a search for lower electronic states (135 atoms): 245 s on 16 vCPUs (AMD EPYC).", "HSE06-D3(BJ) single points on 3 structures in the DFT code, with a search for lower electronic states (135 atoms): 1,755 s on 16 vCPUs (AMD EPYC).", "HSE06-D3(BJ) single point of a molecule in the DFT code, with a search for lower electronic states (2 atoms): 22 s on 8 vCPUs (Intel Xeon).", "rev-vdW-DF2 single points on 6 structures in the DFT code, with a search for lower electronic states (135 atoms): 712 s on 16 vCPUs (Intel Xeon).", "optB88-vdW single points on 6 structures in the DFT code, with a search for lower electronic states (135 atoms): 950 s on 16 vCPUs (Intel Xeon).", "HSE06-D3(BJ) single points on 6 structures in the DFT code, with a search for lower electronic states (135 atoms): 6,767 s on 16 vCPUs (Intel Xeon).", "r²SCAN+rVV10 force constants by finite differences in the DFT code, 16 runs (128 to 135 atoms): 486 to 3,843 s each on 16 vCPUs (AMD EPYC, Intel Xeon).", "r²SCAN+rVV10 force constants by finite differences in the DFT code, 2 runs (2 to 7 atoms): 46 to 161 s each on 8 vCPUs (AMD EPYC).", "ωB97M-V single point, with a search for lower electronic states, 4 runs (128 to 135 atoms): 1,745 to 4,427 s each on 16 vCPUs (AMD EPYC, Intel Xeon).", "ωB97M-V single point of a molecule in the DFT code, with a search for lower electronic states (7 atoms): 13 s on one H200.", "r²SCAN+rVV10 search for saddles and their ends in the DFT code, with the learned potential PET-MAD choosing the steps (135 atoms): 1,926 s on 16 vCPUs (Intel Xeon)."]}